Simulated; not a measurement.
{"formula": "SrPbO3", "space_group": "Pnma", "property": "relaxed structure and ground state", "method": {"name": "B3LYP", "program": "dft", "in_general": "The crystal is relaxed with density functional theory in a plane-wave PAW code, using B3LYP, a hybrid functional that was fitted to molecules, with a fifth of exact exchange, with spin. DFT starts from a learned potential's guess (PET-MAD or PET-OMat) where that lies near the starting structure, and from the starting structure too where the guess goes far. A few collinear magnetic orders are tried wherever a moment survives, and the relaxation keeps the starting symmetry unless such an order lowers it. All this is at 0 K, for perfectly ordered crystals, without zero-point energy, spin–orbit coupling, a Hubbard U or long-range dispersion forces. Here r²SCAN relaxes each crystal first and searches its magnetic orders. B3LYP then relaxes it again on a coarser k-mesh, and its energy is corrected to the usual mesh by the change that r²SCAN shows between the two. In HSE06, where we tested it, that leaves an error of about 2 meV per atom in an insulator, and up to 20 in a metal. Where both functionals give a crystal no moments and a gap of over 0.15 eV, and r²SCAN shows that the coarser mesh displaces its structure, that is corrected in the same way."}, "values": {"volume_Å3_per_atom": 15.1, "density_g_per_cm3": 7.54, "formation_energy_eV_per_atom": -1.821, "band_gap_eV": 1.65, "least_direct_gap_eV": 1.65, "magnetic_order": "none"}, "structure": {"cell": {"a": 6.06, "b": 8.421, "c": 5.918}, "sites": [["Sr", "4c", 0.0486, 0.25, 0.4876], ["Pb", "4a", 0, 0, 0], ["O", "4c", 0.4617, 0.25, 0.5982], ["O", "8d", 0.2052, 0.5521, 0.7018]], "relaxed_in": "B3LYP", "starting_structure": "a measured one from the Crystallography Open Database", "before_relaxation": {"space_group": "Pnma", "cell": {"a": 5.964, "b": 8.32, "c": 5.86}, "sites": [["Sr", "4c", 0.0453, 0.25, 0.4879], ["Pb", "4a", 0, 0, 0], ["O", "4c", 0.4654, 0.25, 0.6129], ["O", "8d", 0.204, 0.553, 0.7046]]}}, "measured": ["Measured at an unlisted temperature: a = 5.964 Å, b = 8.320 Å and c = 5.860 Å (Zeitschrift für Naturforschung B 30, 277, 1975; COD 2002889). The relaxed volume is 3.9% larger. In the measured cell, the relaxed fractional coordinates put every atom within 0.09 Å of its measured place."], "notes_on_the_results": {"notes": ["Relaxed SrPbO₃: space group Pnma, 20 atoms in the primitive cell, 15.10 Å³ per atom, 7.54 g/cm³", "Neighbours: Sr has 8 O at 2.51 to 3.00 Å [1 more O at 3.51 Å]. Pb has 6 O (2 at 2.19 and 4 at 2.20 Å) [PbO₆ octahedron]. O1 has 2 Pb at 2.20 Å (147° apart) and 2 Sr at 2.51 and 2.59 Å. O2 has 2 Pb at 2.19 and 2.20 Å (149° apart) and 3 Sr (1 at 2.53, 1 at 2.80 and 1 at 3.00 Å). The shortest Sr–Pb distance is 3.45 Å.", "Formation energy: −1.821 eV per atom, from fcc Sr (space group Fm-3m), fcc Pb (space group Fm-3m) and O₂ molecules.", "Magnetism: no moments.", "r²SCAN had relaxed the crystal to 14.76 Å³ per atom.", "Band gap (B3LYP): 1.65 eV, direct, at Γ. On this structure r²SCAN's gap is 0.95 eV, and direct."]}, "run_times": {"this_calculation": ["r²SCAN single point, 3 runs (20 atoms): from 7 s (24 k-points) to 21 s (144 k-points) on 4 vCPUs (Intel Xeon), summing to 47 s.", "r²SCAN single point (20 atoms, 192 k-points): 7 s on 16 vCPUs (AMD EPYC).", "r²SCAN relaxation (20 atoms, 36 k-points, 5 steps): 5 s on 16 vCPUs (AMD EPYC).", "B3LYP relaxation (20 atoms, 24 k-points, 5 steps): 49 s on 16 vCPUs (AMD EPYC).", "r²SCAN single point with band energies (20 atoms, 72 k-points, bands at 107 k-points): 15 s on 16 vCPUs (Intel Xeon).", "r²SCAN single point with band energies (20 atoms, 72 k-points, bands at 14 k-points): 19 s on 4 vCPUs (Intel Xeon).", "B3LYP single point (20 atoms, 64 k-points): 32 s on 16 vCPUs (AMD EPYC).", "B3LYP single point with band energies (20 atoms, 64 k-points, bands at 2 k-points): 41 s on 16 vCPUs (AMD EPYC).", "Together these used 44 vCPU-minutes."]}}